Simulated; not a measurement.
{"formula": "Ba2Ca2Bi2S", "space_group": "I4/mmm", "property": "quasiparticle band gap", "method": {"name": "G₀W₀ from r²SCAN, without phonons or spin–orbit coupling, but for the values that name the coupling", "program": "dft", "known_error": "In our tests on nine simple compounds of Tl, Pb or Bi, G₀W₀ from r²SCAN was 0.3 eV too wide on average with spin–orbit coupling."}, "notes": ["For the gap with spin–orbit coupling, each band edge is moved as the coupling moves it in r²SCAN.", "The DFT code gives the quasiparticle levels, and our own scripts extrapolate them in plane waves and k-points and interpolate them onto a denser mesh of k-points.", "Coordinates of k are in the reciprocal axes of the conventional cell.", "The remaining notes are on the crystal's structure and ground state.", "The ground state's two gaps alone don't show whether spin–orbit coupling has inverted the bands."], "caution": "Some of these results are doubtful; see the notes after them.", "structure": {"cell": {"a": 5.262, "c": 18.177}, "sites": [["Ba", "4e", 0, 0, 0.173], ["Ca", "4c", 0, 0.5, 0], ["Bi", "4e", 0, 0, 0.373], ["S", "2a", 0, 0, 0]], "relaxed_in": "r²SCAN+rVV10", "starting_structure": "a calculated one from the Alexandria database"}, "values": {"band_gap_eV": 1.34, "gap_type": "direct, or nearly so", "valence_top_at": "zone-boundary point k = (0, 0, 1)", "conduction_bottom_at": "zone-boundary point k = (0, 0, 1)", "least_direct_gap_eV": 1.34, "numerical_error_eV": 0.06, "quasiparticle_weight_at_valence_top": 0.76, "quasiparticle_weight_at_conduction_bottom": 0.77, "gap_between_the_same_states_in_r²SCAN_eV": 0.82, "gap_between_the_same_states_with_bare_exchange_eV": 5.3, "band_gap_with_spin_orbit_eV": 0.83, "gap_type_with_spin_orbit": "direct", "least_direct_gap_with_spin_orbit_eV": 0.83}, "ground_state": {"method": "r²SCAN+rVV10", "program": "dft", "energy_above_hull_meV_per_atom": 0, "band_gap_eV": 0.79, "band_gap_with_spin_orbit_eV": 0.28, "magnetic_order": "none"}, "notes_on_the_results": {"notes": ["G₀W₀ starts from r²SCAN without rVV10, whose gap on this structure is 0.82 eV.", "Other k-points, in another valley or along a flat band, lie so near an edge in energy that whether the gap is direct is too close to tell. Taken at face value, the valence band is 0.01 eV lower at a point near k = (0.07, 0.07, 0) than at the zone-boundary point k = (0, 0, 1).", "On 72 k-points, with the screening and the empty bands cut off at 100 eV, G₀W₀'s gap is an unconverged 1.19 eV. Extrapolating the mesh, from 32 and 72 points, changes that by +0.02 eV. Extrapolating the basis, by runs with harder PAW files and cutoffs of up to 260 eV on a coarser mesh, and by a remainder that is fitted to higher cutoffs in small cells, changes it by +0.12 eV. The numerical error is about ±0.06 eV, mostly from the basis.", "With the coupling, r²SCAN's least direct gap is 0.31 eV. Its bands are taken not to be inverted, since the states on the gap's two sides don't exchange their weights on the elements."]}, "run_times": {"this_property": ["G₀W₀@r²SCAN quasiparticle energies with their ground state, 4 runs (7 atoms): from 26 s (2×2×2 k-mesh, 609 bands, 100 eV screening cutoff) to 1.8 min (2×2×2 k-mesh, 1,257 bands, 165 eV screening cutoff) on 4 vCPUs (Intel Xeon), summing to 4.0 min.", "G₀W₀@r²SCAN quasiparticle energies with their ground state, 2 runs (7 atoms): 41 s (72 k-points, 609 bands, 100 eV screening cutoff) and 42 s (2×2×2 k-mesh, 2,442 bands, 260 eV screening cutoff) on 16 vCPUs.", "r²SCAN+rVV10 single point with band energies (7 atoms, 100 k-points, bands at 14 k-points): 14 s on 4 vCPUs (Intel Xeon).", "r²SCAN single point, 2 runs (7 atoms): 8 s (36 k-points) and 12 s (147 k-points) on 4 vCPUs (Intel Xeon).", "r²SCAN single point with band energies, 7 runs (7 atoms): from 8 s (100 k-points, bands at 6 k-points) to 23 s (100 k-points, bands at 55 k-points) on 4 vCPUs (Intel Xeon), summing to 97 s.", "r²SCAN+SOC single point with band energies (7 atoms, 75 k-points, with a search for the band edges over many further k-points): 10 s on 16 vCPUs (Intel Xeon).", "r²SCAN+SOC single point with band energies (7 atoms, 75 k-points, bands at 7 k-points): 36 s on 4 vCPUs (Intel Xeon).", "Together these used 52 vCPU-minutes."]}}